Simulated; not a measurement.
{"film": "amorphous In–Ga–Zn oxide (In:Ga:Zn = 2:1:1)", "defect": "one Cl in place of an O", "series": "Cl atoms in place of O in amorphous In–Ga–Zn oxide (In:Ga:Zn = 2:1:1), from site to site", "method": "Plane-wave PAW DFT in our DFT code, at the one k-point (¼, ¼, ¼) and at the film's own fixed lattice. r²SCAN found the structures, with the middle of a smooth cutoff at 330 eV in the searches and then at 540 eV. HSE06, DD-PBE0 and HISS are single points at those structures, at 510 eV. DD-PBE0 has 1/ε∞ = 0.267 of exact exchange, by the film's calculated ε∞, and HISS is a double range-separated hybrid. An even number of electrons was relaxed without spin, and then tested for a lower magnetic state in r²SCAN, but not in the hybrids. \"HSE06, relaxed\" is no single point, but has each structure converged again in HSE06. At each charge DFT relaxed starting structures about the site. Where a first round of those gave a form of the wanted sort, with an even number of electrons, a learned potential proposed more. The lowest form of that sort was taken, which needn't be the lowest in the cell. Where hops were searched, it then settled, step by step, into any lower minimum that it reaches with its charge kept, either over less than 0.2 eV or, if that minimum is no hop away, by a way no higher than its lowest hop. The film wasn't annealed about it. At +1 it's the ion Cl⁻ at the chosen O's site, or within 2.5 Å of it. At −1, r²SCAN searched for a form that traps two further electrons on metals, of which one lies within 4.2 Å of that site or of the ion. Where there is none, or the level (+1/−1) lies over the conduction edge, it's a shallow donor as far as this search shows, and any such trap is at most metastable. Its starts had the ion at or beside its site, so that form and level are for an ion that has had no time to diffuse away. Parting into a neutral vacancy and a distant ion is often lower, and is estimated apart, where both were calculated. That adds the vacancy's formation energy to that of the added ion that is its cell's lowest in r²SCAN, with no interaction or barrier. Charge 0 wasn't searched, since all three traps of one electron that we tested gave it to the band in a larger cell. A formation energy has the Fermi level at the same method's conduction edge, counts Cl from ½Cl₂ and O from ½O₂ at rest, and has Kumagai and Oba's correction for a charge's images. A level (q/q′) is the Fermi level at which those charges' lowest forms tie. Unless they say otherwise, levels are counted from the same method's conduction edge in the perfect cell, with its atoms at rest, so a positive one is in the band. The valence edge is that cell's highest filled level, and a level under it means that the holes would rather be in the band. Two charges' forms may lie at different places, and what is calculated from both then includes the energy of that move. The edges are from a 2×2×2 mesh through Γ. Electrons that spread over more than a quarter of the atoms are the band's, and give no value. Atoms' charges and spins, lengths and harmonic wavenumbers are r²SCAN's, the last with all but the defect's own atoms held. A free energy adds the ideal gases, those atoms' modes and an O₂'s spin states, less the chosen O's three modes for each O of the film that those atoms include or replace, and no other change in the film's vibrations or edges. To see whether the glass itself had relaxed, each of r²SCAN's forms was undone and relaxed, which can miss a gain. A form one hop away wasn't, and may include one. It's the end of a hop that was recorded, and others may end lower. In, Ga and Zn count as bonded to O, F or N within 2.65, 2.35 and 2.5 Å, and to Cl within 0.35 more. Two anions are bonded within 2.1 Å, or 2.3 with Cl. A metal's count of O leaves out an added O₂. Its bond to O is broken or made if it passes that length by 0.15 Å on both sides. Coordinates are in Å from the middle of the defect's anions, or from the O that has most of a lone hole, as are a form's distances to the chosen site and to other forms. The film's change leaves out any atom that is added or taken out, with its bonds.", "film's_making": "The film is modelled by 8 cubic, periodic and stoichiometric cells of 171 atoms, with no surface and no hydrogen of their own. A learned potential cooled each from a melt, at 10 K/ps from 1,900 to 700 K, at no pressure. r²SCAN relaxed the cells to zero pressure, though a cube keeps a shear stress of about 1 GPa, and aged them: it put a vacancy (neutral, and +2) or a proton at each O, or a hydride beside each metal atom, relaxed, undid that and relaxed again, and kept any form that was over 0.04 eV lower with no O–O or metal–metal bond. A wider search can still find lower ones. A sputtered or ALD film isn't made so, and its structure may differ.", "known_errors": "At 30 sites of ten such defects in three compositions, r²SCAN's search was repeated with up to twice the starts and other random shakes. Of their 55 forms, 51 kept their energy within 0.05 eV. The other four differed by 0.3 to 0.5 eV (20 to 35% of r²SCAN's mean gap), two each way, so a search can miss a lower form. The two that fell were among the five traps beside F or Cl, so the level (+1/−1) may well be too high, there by 0.15 eV. In cells four times as large, relaxed again in r²SCAN at the lower cutoff and with no new search, 55 formation energies moved by 0.13 eV, and 39 levels by 0.12 (root mean squares; both about 9% of that gap). Those of charged added O, of two holes and of two trapped electrons moved by up to 0.5. At the same structures, 16 r²SCAN levels differed in VASP by 0.04 eV, and 47 formation energies by 0.08 (root mean squares; 3 and 6% of that gap). At 15 sites this defect's formation energy at +1 was higher there, by 0.13 eV (9%) on average, for a reason that we haven't traced. From each method's conduction edge, 27 two-electron levels of added O, and of N, F or Cl in an O's place, lay on average 0.60 eV higher in r²SCAN than in the RPA with G₀W₀'s edge, and 0.42 higher in HSE06 (20 and 14% of G₀W₀'s gap). DD-PBE0's and HISS's differed from the RPA's by 2 and 4% of it (root mean squares).", "lab_check": "No energy or level of this defect in an amorphous film was compared with a measurement, so those and their trends with composition are unchecked. In crystals, the enthalpies of making ZnCl₂, GaCl₃ and InCl₃ from their metals' oxides and Cl₂, with O₂ given off, were compared with measured ones, at 298 K and with r²SCAN's harmonic modes. HSE06's were 0.06 eV off for each Cl (a root mean square; 25% of these small enthalpies), within our bar of 0.2 eV, r²SCAN's 28%, DD-PBE0's 24% and HISS's 9%. HSE06's changes between metals were off by 12% of the measured changes, within our bar of 50%. None has dispersion, which would lower these open crystals, so errors may cancel there. HSE06's gap of amorphous InGaZnO₄ is 21% under measured ones, and DD-PBE0's and HISS's are 8 to 9% over.", "cell": {"atoms": "In36 Ga18 Zn18 O99", "side_Å": 12.94, "film's_density_g/cm³": 6.1}, "site": "cell 8, site 147 (InGa2Zn), an O that was chosen at random, apart from its cell's others", "that_O_in_the_perfect_film": {"its_metals_(and_how_many_O_each_has)": "Ga at 1.86 Å (5 O), Ga at 1.88 Å (5 O), Zn at 2.10 Å (4 O), In at 2.14 Å (6 O)", "Bader_charge_e": -1.32, "electron's_potential_energy_over_the_mean_at_O_eV": -0.79, "atoms_within_3.5_Å_of_it_xyz": "O 0.00 0.00 0.00; Ga 1.17 0.59 1.32; Ga -0.09 -1.84 -0.35; Zn -1.80 -0.06 1.07; In 0.41 1.59 -1.37; O -0.86 1.01 2.35; O 1.30 2.34 0.52; O -1.51 -2.00 1.19; O 2.77 -0.02 0.50; O -1.69 -1.76 -1.40; O -0.80 0.70 -2.81; O 0.84 -2.08 -2.08; O 1.40 -2.70 0.44; O -3.18 0.46 -0.22; O 1.64 -0.30 2.84; O -1.48 2.98 -0.31; O 2.33 1.04 -2.28"}, "cell's_gap_eV": {"r²SCAN": 1.18, "HSE06": 2.25, "DD-PBE0": 3.1, "HISS": 3.16, "HSE06, relaxed": 2.33}, "calculated_static_permittivity_in_the_correction": 13.8, "charges": [{"charge": "+1", "starting_structures": "35", "it_is": "a chloride ion", "its_anions": [{"atom": "Cl", "its_metals_(and_how_many_O_each_has)": "Ga at 2.33 Å (4 O), Zn at 2.50 Å (3 O), In at 2.50 Å (5 O)", "Bader_charge_e": -0.64}], "from_the_chosen_site_Å": 0.53, "film's_change": {"furthest_move": "Ga by 1.40 Å", "move_over_0.5_Å": "2 Ga, 3 O, 2 Zn and 1 In", "bonds_broken": "4 In–O, 2 Ga–O and 3 Zn–O", "bonds_made": "1 In–O, 3 Ga–O and 4 Zn–O"}, "atoms_within_3.5_Å_xyz": "Cl 0.00 0.00 0.00; Ga 1.28 0.97 1.69; Zn -1.78 0.18 1.74; In 0.60 2.13 -1.16; Ga -0.14 -2.61 0.73; O -0.64 1.21 -2.56; O -0.46 1.24 2.61; O -1.51 -1.74 1.80; O -1.22 -2.57 -0.71; O 1.25 -1.77 -2.01; O 2.85 0.41 0.77; O 1.40 2.70 0.78; O 1.58 -2.53 1.22; O -3.14 0.85 0.64; In -0.64 -2.07 -2.60", "its_own_atoms'_wavenumbers_cm⁻¹": [290, 264, 179], "formation_energy_eV": {"r²SCAN": 2.54, "HSE06": 2.74, "DD-PBE0": 3.1, "HISS": 3.21, "HSE06, relaxed": 2.75}, "of_which_the_images'_correction_in_r²SCAN_eV": 0.04, "to_add_for_a_free_energy_eV": {"against": "1 bar of Cl₂ and 0.2 bar of O₂"}}, {"charge": "−1", "starting_structures": "49, of which 38 shared their charge with a band, or had no bond to hold it", "it_is": "a chloride ion, with two electrons trapped near it", "its_anions": [{"atom": "Cl", "its_metals_(and_how_many_O_each_has)": "Ga at 2.27 Å (4 O), Zn at 2.51 Å (3 O), In at 2.57 Å (4 O)", "Bader_charge_e": -0.64}], "trapped_electrons": {"of_the_highest_filled_level": "In with 4 O has 20% (and gains 0.66 e), In with 4 O has 14% (and gains 0.44 e)", "closest_of_those_metals": "In–In at 3.28 Å, against 3.68 in the perfect film"}, "from_the_chosen_site_Å": 0.66, "film's_change": {"furthest_move": "O by 2.81 Å", "move_over_0.5_Å": "4 O, 2 Ga, 2 Zn and 1 In", "bonds_broken": "5 In–O, 1 Ga–O and 3 Zn–O", "bonds_made": "2 In–O, 3 Ga–O and 4 Zn–O"}, "atoms_within_3.5_Å_xyz": "Cl 0.00 0.00 0.00; Ga 0.97 1.22 1.65; Zn -2.06 0.34 1.40; In -0.08 2.19 -1.34; O -2.39 -0.74 -1.12; Ga -0.44 -2.62 0.74; O 0.80 -1.74 -2.11; O 2.67 0.69 0.88; O -1.78 -1.60 1.69; O -0.83 1.41 2.46; O 1.28 -2.42 1.18; O 0.99 2.87 0.62; O 2.01 1.55 -2.10; In -1.23 -1.96 -2.34; O 1.53 0.15 3.08", "its_own_atoms'_wavenumbers_cm⁻¹": [313, 238, 188], "trapped_electrons'_Kohn–Sham_level_from_the_conduction_edge_eV": {"r²SCAN": -0.35, "HSE06": -0.88, "DD-PBE0": -1.64, "HISS": -1.37}, "formation_energy_eV": {"r²SCAN": 5.49, "HSE06": 5.41, "DD-PBE0": 5.07, "HISS": 5.47}, "of_which_the_images'_correction_in_r²SCAN_eV": 0.13, "to_add_for_a_free_energy_eV": {"against": "1 bar of Cl₂ and 0.2 bar of O₂"}}], "between_the_charges'_forms_in_r²SCAN_Å": {"+1 and −1": 0.4}, "levels_from_the_conduction_edge_eV": {"(+1/−1)": {"r²SCAN": 1.47, "HSE06": 1.33, "DD-PBE0": 0.99, "HISS": 1.13}}, "stablest_of_these_charges_at_the_conduction_edge,_before_any_hop": {"r²SCAN": "+1", "HSE06": "+1", "DD-PBE0": "+1", "HISS": "+1"}, "those_methods_agree_on_it": true, "formation_energy_of_this_site's_bare_vacancy,_before_any_settling_elsewhere,_by_charge_eV": {"+2": {"r²SCAN": 4.04, "HSE06": 4.29, "DD-PBE0": 5.07, "HISS": 5.5, "HSE06, relaxed": 4.33}, "0": {"r²SCAN": 4.29, "HSE06": 4.1, "DD-PBE0": 4.15, "HISS": 4.56, "HSE06, relaxed": 4.09}}, "energy_of_filling_it_from_½Cl₂,_with_electrons_at_the_conduction_edge_eV": {"from charge 0 to +1": {"r²SCAN": -1.74, "HSE06": -1.35, "DD-PBE0": -1.04, "HISS": -1.35, "HSE06, relaxed": -1.33}, "from charge +2 to +1": {"r²SCAN": -1.49, "HSE06": -1.54, "DD-PBE0": -1.97, "HISS": -2.29, "HSE06, relaxed": -1.58}}, "if_it_parts_into_that_vacancy_and_a_distant_ion": {"added_ions_compared_in_this_cell": 1, "formation_energy_of_the_lowest_at_−1_eV": {"r²SCAN": -1.27, "HSE06": -1.15, "DD-PBE0": -1.55, "HISS": -1.68, "HSE06, relaxed": -1.18}, "its_sum_with_the_neutral_vacancy's_eV": {"r²SCAN": 3.01, "HSE06": 2.95, "DD-PBE0": 2.6, "HISS": 2.88, "HSE06, relaxed": 2.9}, "that_sum_over_the_searched_form_at_−1_eV": {"r²SCAN": -2.48, "HSE06": -2.46, "DD-PBE0": -2.47, "HISS": -2.59}, "level_(+1/−1)_with_that_sum,_from_the_conduction_edge_eV": {"r²SCAN": 0.24, "HSE06": 0.1, "DD-PBE0": -0.25, "HISS": -0.17, "HSE06, relaxed": 0.07}}, "notes": ["At charge −1, in r²SCAN, the highest filled level lies within 0.55 eV of the conduction edge, so in a larger cell the band may take its electrons.", "At charge −1, relaxing in HSE06 led to another structure, with a move of 0.8 Å, so that has no value.", "In r²SCAN, HSE06, DD-PBE0 and HISS it's a shallow donor here, unless the ion can leave its site behind, and this form at −1 is at most metastable."], "note_on_the_runs": "A run of rough relaxations has up to four, with the time of all and the steps of the longest.", "run_times": ["rough r²SCAN relaxations of a search, in our DFT code, 39 runs (171 atoms): 109 to 3,357 s each on 4 vCPUs (AMD EPYC, Intel Xeon).", "relaxations with a learned potential, and not DFT (171 atoms): 8 s on one shared H100.", "r²SCAN relaxation and single point, in our DFT code, 5 runs (171 atoms): 161 to 594 s each on 8 vCPUs (AMD EPYC, Intel Xeon).", "single points in HSE06, DD-PBE0, HISS, with the search for lower states, in our DFT code, 2 runs (171 atoms): 44 to 52 s each on one H100.", "HSE06 relaxation and single point, in our DFT code, 2 runs (171 atoms): 24 to 41 s each on one H100.", "r²SCAN force constants by finite differences, in our DFT code, 3 runs (171 atoms): 293 to 452 s each on 8 vCPUs (AMD EPYC, Intel Xeon).", "the molecule Cl₂ in each method, with its modes, in our DFT code (2 atoms): 168 s on 8 vCPUs (AMD EPYC).", "the molecule O₂ in each method, in our DFT code (2 atoms): 291 s on 8 vCPUs (AMD EPYC).", "rough r²SCAN relaxations of a search, in our DFT code (171 atoms): 51 s on 8 vCPUs (AMD EPYC).", "single points in HSE06, DD-PBE0, HISS, with the search for lower states, in our DFT code (171 atoms): 50 s on one H200.", "HSE06 relaxation and single point, in our DFT code (171 atoms): 29 s on one H200.", "single points in r²SCAN, HSE06, DD-PBE0, HISS, with the search for lower states, in our DFT code (171 atoms): 142 s on one H100.", "single points in HSE06, with the search for lower states, in our DFT code (171 atoms): 44 s on one H200."]}